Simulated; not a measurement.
{"formula": "Sr2InSn6", "space_group": "Immm", "property": "Mössbauer parameters", "of": {"nucleus": "119Sn"}, "method": {"name": "r²SCAN", "program": "dft", "known_error": "In our tests its isomer shifts missed 27 measured ones by 0.12 mm/s on average, and its splittings were typically a quarter off, and too large for tin(II)."}, "notes": ["The parameters are for atoms at rest. Velocities are for the γ ray of 23.87 keV. The splitting has the sign of eQVzz, for the excited level's tabulated quadrupole moment Q of −132 mb (Stone, IAEA, INDC(NDS)-0833, 2021). A site's number counts its element's sites in the structure's order.", "The isomer shift is against CaSnO₃ or SnO₂, from the density at the nucleus by a straight line that is fitted to the measured shifts of 27 sites. How well it ranks similar crystals hasn't been tested.", "Spin–orbit coupling is left out, which can move the gradients at and beside In and Sn. In our tests it moved some heavy elements' by next to nothing, and Bi's in Bi₂Se₃ by over half.", "The remaining notes are on the crystal's structure and ground state.", "r²SCAN puts grey tin, the reference for Sn, about 0.1 eV per atom too far below white tin, the metal (against the real difference in Mehl et al., arXiv:2010.07168). So a metal's formation energy can be about 0.1 eV too high for each Sn atom, as our fit to measured intermetallics also finds, with a wide scatter. That changes its energy above the hull only where elemental Sn is a competing phase."], "structure": {"cell": {"a": 4.647, "b": 7.282, "c": 16.74}, "sites": [["Sr", "4i", 0, 0, 0.3837], ["In", "2b", 0, 0.5, 0.5], ["Sn", "4g", 0, 0.2609, 0], ["Sn", "8l", 0, 0.1996, 0.1968]], "relaxed_in": "r²SCAN", "starting_structure": "a calculated one from the Alexandria database"}, "values": {"sites": {"Sn1": {"isomer_shift_mm_per_s": 2.54, "quadrupole_splitting_mm_per_s": 1.47, "Vzz_1e21_V_per_m2": -17.5, "asymmetry": 0.32, "Vzz_axis": "along a"}, "Sn2": {"isomer_shift_mm_per_s": 2.24, "quadrupole_splitting_mm_per_s": 0.91, "Vzz_1e21_V_per_m2": -10.5, "asymmetry": 0.54, "Vzz_axis": "at 34° to its shortest bond (to Sn)"}}, "mean_isomer_shift_mm_per_s": 2.34}, "ground_state": {"method": "r²SCAN", "program": "dft", "energy_above_hull_meV_per_atom": 100, "magnetic_order": "none"}, "notes_on_the_results": {"notes": ["By Löwdin's projections, Sn1's valence shell holds 1.47 s and 2.58 p electrons, of which the p orbital along the axis of Vzz holds 0.99 electrons, and the two across it 0.79 each on average; Sn2's valence shell holds 1.43 s and 2.62 p electrons, of which the p orbital along the axis of Vzz holds 0.96 electrons, and the two across it 0.83 each on average. These counts move charge from anions to cations, so they compare only between sites with like neighbours, and to about 0.03 electron. In our tests an imbalance of under 0.2 electron followed the gradient poorly. In a few test crystals an s electron was worth about +3.6 mm/s of shift, and a p electron −0.4."]}, "run_times": {"this_property": ["r²SCAN single point with electric field gradients, 2 runs (9 atoms): 30 s (768 k-points) and 40 s (1,536 k-points) on 16 vCPUs (Intel Xeon).", "r²SCAN single point (9 atoms, 384 k-points): 58 s on 4 vCPUs (Intel Xeon).", "Together these used 23 vCPU-minutes."]}}